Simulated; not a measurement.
{"formula": "Sc2RhCuGa4", "space_group": "Amm2", "property": "surface energy and work function", "of": {"face": "(1 0 0)", "terminations": ["ScCu, with Ga at 1.27 Å beneath it as cut", "Ga, with Ga at 0.66 Å and ScRh at 1.98 Å beneath it as cut"]}, "method": {"name": "r²SCAN on a slab", "program": "dft", "known_error": "In our r²SCAN tests, work functions were 0.2 eV too low on average and up to 0.7 (37 faces of 16 crystals), and five elements' mean surface energies within 21% of measurement; compounds' are untested."}, "notes": ["The surface stress is rough: in our test on one face of a metal, it went from 0.8 to 1.9 N/m with the mesh and the thickness.", "The cut breaks 25.1 Sc–Ga (2.86 to 3.18 Å), 15.1 Cu–Ga (2.49 to 2.52 Å), 5.0 Ga–Ga (2.54 Å) and 5.0 Sc–Sc (3.60 Å) bonds per nm², for the two new faces together.", "The slab's two sides differ, so its energy and stress are their means, and any pair of numbers is in the order of the terminations.", "The slab is bare and stoichiometric. A learned potential (PET-OMat) chose its cut and starting positions, from which r²SCAN relaxed it, with its middle held. A reconstruction may have been missed, and no other thickness was tried."], "structure": {"cell": {"a": 6.494, "b": 4.118, "c": 9.677}, "sites": [["Sc", "2a", 0, 0, 0], ["Sc", "2b", 0.5, 0, 0.1598], ["Rh", "2a", 0, 0, 0.2842], ["Cu", "2b", 0.5, 0, 0.8738], ["Ga", "4c", 0.2032, 0, 0.7106], ["Ga", "4c", 0.3043, 0, 0.4472]], "relaxed_in": "r²SCAN", "starting_structure": "a calculated one from the Open Quantum Materials Database", "slab": {"atoms": 16, "thickness_A": 13.0, "surface_cell": {"a": 4.12, "b": 5.26, "gamma": 66.9}}}, "values": {"mean_surface_energy_J_per_m2": 1.65, "work_function_eV": [3.39, 4.39], "mean_tensile_surface_stress_averaged_over_directions_N_per_m": 0.6, "outer_atoms_move_out_from_slab_middle_A": [{"Sc": -0.25, "Cu": -0.28}, {"Ga": -0.04}]}, "ground_state": {"method": "r²SCAN", "program": "dft", "energy_above_hull_meV_per_atom": 1, "magnetic_order": "none"}, "notes_on_the_results": {"notes": ["Another cut of this face gives 1.69 J/m²."]}, "run_times": {"this_property": ["The learned potential PET-OMat, first guess at the structure, which DFT may not use (8 atoms): 5 s on 4 vCPUs (AMD EPYC).", "The learned potential PET-OMat, screening and relaxations of candidate slabs, 3 runs (at most 112 atoms): from 46 s (1 face) to 5.0 min (13 faces) on 16 vCPUs, summing to 6.7 min.", "r²SCAN relaxation in a fixed cell, 5 runs (cell with vacuum, 5 steps): from 30 s (16 atoms, 81 k-points) to 1.9 min (48 atoms, 27 k-points) on 16 vCPUs (Intel Xeon), summing to 6.6 min.", "r²SCAN single point, 10 runs: from 26 s (8 atoms, 1,764 k-points) to 2.7 min (16 atoms, 952 k-points) on 16 vCPUs (Intel Xeon), summing to 14 min.", "Together these used 7.2 vCPU-hours.", "These runs were for 5 cuts of its faces together."]}}